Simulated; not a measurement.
{"formula": "BaSrTiS4", "space_group": "P2_1/m", "property": "Seebeck coefficient against doping and temperature", "of": {"carriers": "electrons"}, "method": {"name": "Boltzmann equation at a constant relaxation time, on r²SCAN's bands with spin–orbit coupling and without rVV10", "program": "The DFT code and BoltzTraP2 26.3.1", "known_error": "In our only tests with gaps over 1 eV in r²SCAN, on three oxides and TiCoSb, whose gaps reach 2.2 eV, it fell short of all 14 measured coefficients, typically by a third."}, "notes": ["BoltzTraP2 interpolated the bands from 369 k-points that symmetry leaves distinct, and misses further points near the edges by about 1 meV.", "Each mass is that of one parabolic band with as many electrons and the same conductivity or Seebeck coefficient.", "The values without an axis are for grains of all orientations side by side. In so low a symmetry the axes are the conductivity's principal ones, which are found anew at each doping and temperature.", "While one sign of carrier conducts, the coefficient depends on how the relaxation time changes with energy, and not on its length. The second set of values has scattering in proportion to the density of states, which in doped crystals missed measurements by more, nearly always falling short, and sometimes had the wrong sign.", "The highest power factor is sought among the dopings of 10¹⁷ to 10²¹ per cm³ that give the coefficient the carriers' own sign, and leave the Fermi level within 0.5 eV of the gap.", "Doping only moves the Fermi level in the static crystal's bands, which is crude at 10²¹ per cm³. Phonon drag and polarons are left out, and whether the crystal can be so doped or so heated isn't calculated.", "The remaining notes are on the crystal's structure and ground state.", "The gap in r²SCAN+rVV10 is typically 20 to 30% too narrow, by our tests."], "values": {"net_doping_per_cm3": [1e+18, 1e+19, 1e+20, 1e+21], "seebeck_coefficient_microvolt_per_K": {"300 K": [-603, -405, -210, -43], "600 K": [-670, -472, -274, -90], "900 K": [-721, -523, -325, -140]}, "seebeck_coefficient_with_scattering_by_density_of_states_microvolt_per_K": {"300 K": [-570, -372, -184, -20], "600 K": [-639, -441, -244, -50], "900 K": [-682, -484, -286, -90]}, "seebeck_coefficient_by_axis_microvolt_per_K": {"best conducting": {"300 K": [-606, -408, -212, -40], "600 K": [-668, -469, -271, -80], "900 K": [-712, -514, -316, -125]}, "second": {"300 K": [-603, -405, -210, -41], "600 K": [-668, -470, -272, -87], "900 K": [-717, -519, -321, -134]}, "third": {"300 K": [-570, -372, -182, -96], "600 K": [-716, -519, -330, -201], "900 K": [-821, -623, -428, -253]}}, "conductivity_over_relaxation_time_1e18_per_ohm_m_s": {"300 K": [0.018, 0.18, 1.8, 13], "600 K": [0.014, 0.14, 1.4, 10], "900 K": [0.01, 0.099, 0.97, 7.5]}, "conductivity_over_relaxation_time_by_axis_1e18_per_ohm_m_s": {"best conducting": {"300 K": [0.029, 0.29, 2.8, 21], "600 K": [0.023, 0.23, 2.2, 16], "900 K": [0.015, 0.15, 1.5, 11]}, "second": {"300 K": [0.023, 0.23, 2.3, 17], "600 K": [0.018, 0.18, 1.8, 13], "900 K": [0.013, 0.13, 1.2, 9.3]}, "third": {"300 K": [0.0024, 0.024, 0.21, 1.6], "600 K": [0.0019, 0.019, 0.18, 1.8], "900 K": [0.0019, 0.019, 0.19, 1.9]}}, "fermi_level_above_the_conduction_band_bottom_eV": {"300 K": [-0.12, -0.06, 0.0, 0.14], "600 K": [-0.3, -0.18, -0.05, 0.11], "900 K": [-0.5, -0.33, -0.14, 0.06]}, "conductivity_mass_in_electron_masses": {"300 K": [1.6, 1.6, 1.6, 2.1], "600 K": [2.0, 2.0, 2.0, 2.7], "900 K": [2.8, 2.8, 2.9, 3.8]}, "seebeck_mass_in_electron_masses": {"300 K": [2.3, 2.3, 2.2, 1.4], "600 K": [2.0, 2.0, 1.9, 1.6], "900 K": [1.9, 1.9, 1.9, 1.8]}, "highest_power_factor_over_relaxation_time_1e10_W_per_m_K2_s": {"300 K": 8.1, "600 K": 13, "900 K": 16}, "doping_at_that_power_factor_per_cm3": {"300 K": 2e+20, "600 K": 3e+20, "900 K": 5e+20}, "seebeck_coefficient_at_that_power_factor_microvolt_per_K": {"300 K": -169, "600 K": -181, "900 K": -186}, "gap_of_these_bands_eV": 2.51}, "structure": {"cell": {"a": 6.799, "b": 6.709, "c": 8.652, "beta": 108.51}, "sites": [["Ba", "2e", 0.2219, 0.25, 0.4296], ["Sr", "2e", 0.2805, 0.25, 0.9515], ["Ti", "2e", 0.7203, 0.25, 0.8062], ["S", "2e", 0.902, 0.25, 0.0715], ["S", "2e", 0.9188, 0.25, 0.6399], ["S", "4f", 0.503, 0.0059, 0.2508]], "relaxed_in": "r²SCAN+rVV10", "starting_structure": "a calculated one from the Alexandria database"}, "ground_state": {"method": "r²SCAN+rVV10", "program": "dft", "energy_above_hull_meV_per_atom": 20, "magnetic_order": "none"}, "notes_on_the_results": {"notes": ["The bands have a gap of 2.51 eV, against a gap of 2.51 eV without spin–orbit coupling.", "Within 0.3 eV of their bottom, the conduction bands have minima at a point near k = (0.27, 0, 0.02) (2 valleys), at a point near k = (0, 0.27, 0) (2 valleys, 0.27 eV higher), at the zone-boundary point k = (0, 0, 0.5) (one valley, 0.28 eV higher) and at the zone-boundary point k = (0.5, 0, 0) (one valley, 0.28 eV higher). Here k is in the reciprocal axes of the conventional cell. Valleys with a barrier of under 15 meV between them count as one."]}, "run_times": {"this_property": ["r²SCAN single point, 2 runs (14 atoms): 10 s (24 k-points) and 26 s (96 k-points) on 4 vCPUs (AMD EPYC).", "r²SCAN single point with band energies (14 atoms, 24 k-points, bands at 85 k-points): 18 s on 16 vCPUs (AMD EPYC).", "r²SCAN single point with band energies, 2 runs (14 atoms, 24 k-points): 13 s (bands at 10 k-points) and 18 s (bands at 28 k-points) on 4 vCPUs (AMD EPYC).", "r²SCAN+SOC single point with band energies, 3 runs (14 atoms, 24 k-points): from 24 s (bands at 35 k-points) to 50 s (bands at 245 k-points) on 16 vCPUs, summing to 2.0 min.", "BoltzTraP2, band interpolation and Boltzmann transport (14 atoms, 18 bands, 369 irreducible k-points): 6 s on 4 vCPUs (AMD EPYC).", "BoltzTraP2, band interpolation and search for valleys (14 atoms, 18 bands, 369 irreducible k-points): 3 s on 4 vCPUs (AMD EPYC).", "Together these used 42 vCPU-minutes."]}}